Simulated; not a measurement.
{"formula": "ScNiIr2B", "space_group": "P4/mmm", "property": "electric field gradients and quadrupole couplings", "method": {"name": "r²SCAN", "program": "our DFT code", "known_error": "These runs use's own PAW data, which differ from the ground state's."}, "notes": ["The gradients are for atoms at rest. Vzz is the tensor's principal value of largest size. A coupling is the size of eQVzz/h, for the isotope's tabulated quadrupole moment Q (Stone, IAEA, INDC(NDS)-0833, 2021).", "Spin–orbit coupling is left out, which can move the gradients at and beside Ir. In our tests it moved some heavy elements' by next to nothing, and Bi's in Bi₂Se₃ by over half."], "caution": "Some of these results are doubtful; see the notes after them.", "values": {"sites": {"Sc": {"Vzz_1e21_V_per_m2": -2.0, "asymmetry": 0.0, "isotope": "45Sc", "quadrupole_coupling_size_MHz": 10.6, "highest_NQR_line_MHz": 2.27}, "Ni": {"Vzz_1e21_V_per_m2": 4.01, "asymmetry": 0.0, "isotope": "61Ni", "quadrupole_coupling_size_MHz": 15.7, "highest_NQR_line_MHz": 7.86}, "Ir": {"Vzz_1e21_V_per_m2": -19.1, "asymmetry": 0.65, "Vzz_axis": "at right angles to c (towards a neighbouring B)", "isotope": "191Ir", "quadrupole_coupling_size_MHz": 377, "highest_NQR_line_MHz": 201}, "B": {"Vzz_1e21_V_per_m2": 0.37, "asymmetry": 0.0, "isotope": "11B", "quadrupole_coupling_size_MHz": 0.368, "highest_NQR_line_MHz": 0.184}}}, "structure": {"cell": {"a": 4.111, "c": 3.91}, "sites": [["Sc", "1a", 0, 0, 0], ["Ni", "1c", 0.5, 0.5, 0], ["Ir", "2e", 0, 0.5, 0.5], ["B", "1d", 0.5, 0.5, 0.5]], "relaxed_in": "r²SCAN", "starting_structure": "a calculated one from the Alexandria database"}, "ground_state": {"method": "r²SCAN", "program": "our DFT code", "energy_above_hull_meV_per_atom": 62, "magnetic_order": "none"}, "notes_on_the_results": {"notes": ["By Löwdin's projections in our DFT code, Ir's d orbitals hold 8.04 electrons, and dxy + dx²−y² − (dxz + dyz)/2 − dz² is +0.40, with z along the axis of Vzz. These counts move charge from anions to cations, so they compare only between sites with like neighbours, and to about 0.03 electron. A positive imbalance makes Vzz more positive, but uneven p orbitals, which aren't counted, often outweigh it.", "The gradient at Ir is less sure than the known error says.", "The gradient at Ni is less sure than the known error says. In our repeats of gradients over 0.3 × 10²¹ V/m² that passed our other checks, our DFT code's and VASP's sizes differed by over a quarter at 17 of 48 sites of Ni, against 4% of the sites of most other elements.", "At Sc, Ni and B, a coarser mesh of k-points may change the gradient by up to a quarter, or by 0.04 × 10²¹ V/m² where it is small."]}, "run_times": {"this_property": ["Our DFT code, r²SCAN single point with electric field gradients (5 atoms, 5,880 k-points): 68 s on 4 vCPUs (Intel Xeon).", "Our DFT code, r²SCAN single point with electric field gradients on a coarser k-mesh as a check (5 atoms, 2,662 k-points): 40 s on 4 vCPUs (Intel Xeon).", "Our DFT code, r²SCAN single point (5 atoms, 1,296 k-points): 12 s on 4 vCPUs (AMD EPYC).", "Together these used 8.0 vCPU-minutes."]}}